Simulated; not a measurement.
{"formula": "CuMgMn3O8", "space_group": "Cm", "property": "Bader charges", "method": {"name": "r²SCAN+U (U = 3 eV on Cu and 1.7 eV on Mn), with Bader's analysis of the density", "program": "our DFT code", "known_error": "In our tests on over 100 crystals, our DFT code's and VASP's mean charges of an element differed by 0.01 e in the median, and by about 0.3 e at most, in perchlorates, where our DFT code's match a calculation with all the electrons."}, "notes": ["Sites are numbered by element in the order of the structure's list, and are given only where an element's atoms differ by 0.05 e or more.", "A Bader charge is not an oxidation state: in a salt it's usually smaller, and in an alloy it also counts how the atoms share the space.", "Our own script averages the atoms' charges, and gives any maximum of the density on a bond between two like atoms of a non-metal or metalloid to those atoms.", "The remaining notes are on the crystal's structure and ground state.", "In our tests on ten oxides and oxychlorides of divalent Cu, the gap in r²SCAN with a U missed measured ones by 0.4 eV on average, and was from 1.0 too narrow to 0.4 too wide.", "r²SCAN+U can choose the wrong magnetic order, or give one to a crystal that really has none.", "Where Cu is beyond divalent, the gap and the moments can be false: r²SCAN with a U gave both to LaCuO₃, whose films are paramagnetic metals (Wang et al., arXiv:2504.07369, 2025)."], "caution": "The crystal's structure or ground state is in some doubt; see the notes after the results.", "structure": {"cell": {"a": 10.604, "b": 5.734, "c": 5.742, "beta": 126.61}, "sites": [["Cu", "2a", 0, 0, 0], ["Mg", "2a", 0.3848, 0, 0.6396], ["Mn", "2a", 0.998, 0, 0.4885], ["Mn", "4b", 0.2504, 0.2553, 0.9967], ["O", "2a", 0.2609, 0, 0.2226], ["O", "2a", 0.2305, 0, 0.7449], ["O", "2a", 0.7744, 0, 0.2471], ["O", "2a", 0.731, 0, 0.771], ["O", "4b", 0.0222, 0.2255, 0.765], ["O", "4b", 0.4697, 0.2771, 0.2239]], "relaxed_in": "r²SCAN+U (U = 3 eV on Cu and 1.7 eV on Mn)", "starting_structure": "a calculated one from the Materials Project"}, "values": {"mean_charges_e": {"Cu": 1.22, "Mg": 1.76, "Mn": 1.99, "O": -1.12}, "charges_of_unlike_sites_e": {"O1": -1.26, "O2": -1.22, "O3": -1.0, "O4": -1.0, "O5": -1.24, "O6": -1.0}, "mean_basin_volumes_Å3": {"Cu": 9.2, "Mg": 5.4, "Mn": 6.7, "O": 13.2}}, "ground_state": {"method": "r²SCAN+U", "program": "our DFT code", "energy_above_hull_meV_per_atom": 63, "magnetic_order": "antiferromagnetic"}, "notes_on_the_results": {"notes": ["The remaining notes are on the crystal's structure and ground state.", "Another structure of this formula, one from the Materials Project in space group C2/m, lies 6 meV per atom below the crystal.", "In rougher runs, whose k-points may differ, another magnetic order lies only 1.7 meV per Cu or Mn atom above the one that is given, and has a gap in r²SCAN+U that is about 0.4 eV narrower."]}, "run_times": {"this_property": ["Our DFT code, r²SCAN+U single point with Bader charges (26 atoms, 160 k-points, spin-polarised): 56 s on 16 vCPUs (AMD EPYC)."]}}